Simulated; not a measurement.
{"material": "amorphous Mo₅₂Ta₃₆B₁₂", "family": "amorphous metals", "design": {"base": "Mo", "second": "Ta", "second_percent": 36, "third": "B", "third_percent": 12, "fourth": null, "fourth_percent": 0}, "nominal_atomic_percent": {"B": 12.0, "Mo": 52.0, "Ta": 36.0}, "method": "One cell of this glass, which learned potentials quenched from the melt and DFT then relaxed. One cell's values scatter about the glass's. So fast a quench leaves more disorder than a real glass has, and the composition may really crystallise or unmix. VASP then calculated the cells in r²SCAN at one k-point, without spin. A cell counts as relaxed if no force is over 0.15 eV/Å. For the moduli, our DFT code relaxed the atoms of this cell further, to a tolerance of 0.01 eV/Å, in r²SCAN at one k-point, at VASP's volume and with spin treated as in VASP. No atom moved by more than 0.04 Å. Our DFT code then relaxed the atoms again under each of six strains, at ±1%. A cell gives no moduli if an atom then moves by over 0.15 Å. One k-point is coarse for a metal, so a finer mesh could move the moduli either way. The moduli are Voigt's averages, an upper bound. Neighbours are counted within the mean of their solid-angle shells (but within 0.4 Å of the sum of their covalent radii for a pair of B or P with B, Si, P or Ge), and their means are over the atoms. The mean bond length averages each kind of bond's median. The formation energy is from the elements' crystals and molecules, whose runs had their own cutoff and k-meshes, with no correction.", "check_against_measurements": {"summary": "Against measurements on amorphous metals, this method's mean error, and its root-mean-square error in a change, were: density 3% high and 9% (31 cases); Young's modulus 9% low and 17% (58 cases, and 2 with no value). Over amorphous materials of all sorts, they were 1% high and 2% for 50 bond lengths, and 1% high and 13% for 53 coordination numbers. No formation energy or thermal conductivity was compared. Magnetisations were compared almost only for alloys rich in Fe, Co and Ni. The spins start parallel, so a dilute alloy can keep a moment here and really be no ferromagnet, as Co₄₅Y₅₅ did, with 0.12 T. Moduli for which DFT relaxed the atoms under strain, as here, weren't compared with measurements. In those that were, a learned potential proposed how the atoms shift, which relaxes them less fully, and so gives stiffer values. So this record's method is probably further below measured moduli, on average, than that comparison shows.", "properties": {"density": {"bar": "missed, with an error in a change of 9%, against a bar of 5.5% and 80% for predicting no change", "least_change_taken_as_resolved": "10%"}, "Young's modulus": {"bar": "unchecked", "least_change_taken_as_resolved": "22%"}}}, "atoms_in_the_cell": {"B": 12, "Mo": 52, "Ta": 36}, "density_g_per_cm3": 12.19, "youngs_modulus_gpa": 154.442, "mean_coordination": 12.38, "mean_bond_length_angstrom": 2.844, "formation_energy_ev_per_atom": 0.105, "bulk_modulus_gpa": 218.845, "shear_modulus_gpa": 55.861, "failures": [], "structure_from_the_learned_potential": {"cubic_cell_side_angstrom": 11.658, "positions_angstrom": {"B": [[4.73, 9.242, 11.486], [4.567, 6.491, 6.842], [3.487, 1.931, 11.595], [0.427, 11.265, 3.063], [6.911, 11.514, 0.004], [0.899, 7.926, 3.987], [4.043, 5.089, 2.447], [2.742, 4.254, 5.28], [0.85, 2.342, 8.174], [0.584, 4.834, 2.046], [11.404, 1.35, 9.052], [10.924, 4.573, 5.566]], "Mo": [[1.585, 10.146, 8.049], [1.052, 5.677, 4.5], [9.316, 1.083, 9.166], [8.918, 10.711, 10.89], [5.449, 1.27, 6.937], [10.61, 6.294, 10.702], [11.055, 1.304, 11.29], [4.519, 11.537, 11.335], [11.182, 6.851, 2.082], [8.718, 3.473, 10.433], [10.65, 9.863, 6.539], [8.913, 5.548, 8.83], [0.96, 7.918, 6.388], [11.307, 10.656, 9.618], [5.848, 7.187, 11.184], [11.468, 0.638, 6.935], [6.372, 9.872, 9.989], [6.874, 9.171, 0.907], [4.111, 11.268, 8.481], [6.455, 5.382, 6.927], [1.572, 9.374, 2.378], [1.351, 5.523, 11.515], [10.946, 1.753, 2.425], [4.062, 9.563, 1.932], [10.308, 3.111, 7.589], [3.986, 5.948, 9.171], [3.621, 8.547, 7.001], [2.44, 5.899, 6.821], [7.213, 4.311, 0.922], [8.35, 9.688, 5.144], [10.22, 0.063, 4.334], [6.734, 0.648, 9.316], [3.995, 2.272, 4.868], [6.603, 3.16, 5.421], [6.066, 9.586, 3.697], [8.456, 0.609, 6.754], [10.757, 8.23, 8.802], [10.446, 4.101, 0.796], [8.441, 6.363, 0.915], [8.188, 7.808, 10.139], [3.74, 1.595, 2.15], [8.596, 1.44, 0.409], [10.73, 9.327, 3.305], [9.523, 8.638, 0.61], [2.14, 3.999, 8.981], [1.054, 3.344, 6.154], [2.409, 10.056, 10.947], [8.511, 7.633, 7.011], [6.241, 7.559, 8.321], [7.427, 5.243, 3.887], [10.889, 11.002, 1.215], [4.058, 8.86, 9.406]], "Ta": [[6.099, 10.156, 6.883], [2.374, 3.716, 3.093], [7.389, 3.039, 8.031], [5.516, 6.8, 2.292], [8.824, 5.116, 6.101], [4.23, 3.886, 7.091], [10.408, 7.262, 5.025], [5.982, 2.195, 0.104], [1.287, 10.258, 5.107], [5.903, 0.21, 2.179], [8.565, 9.984, 8.258], [0.486, 8.411, 0.124], [2.328, 6.61, 2.337], [4.029, 11.079, 4.905], [1.9, 0.987, 9.883], [2.592, 1.231, 7.045], [8.289, 7.805, 3.126], [11.404, 5.733, 7.571], [1.621, 7.351, 9.207], [5.504, 3.378, 2.811], [4.391, 2.467, 9.472], [8.439, 10.888, 2.333], [4.481, 5.385, 4.637], [4.052, 4.483, 0.279], [9.6, 2.544, 5.183], [10.104, 4.739, 3.346], [1.347, 1.277, 4.306], [1.478, 2.974, 0.506], [6.336, 4.887, 9.902], [3.264, 7.512, 0.03], [3.317, 8.105, 4.476], [1.782, 0.271, 1.22], [8.238, 2.415, 2.772], [11.371, 3.604, 9.899], [6.941, 0.551, 4.656], [6.233, 7.536, 5.317]]}}, "structure_relaxed_by_dft": {"cubic_cell_side_angstrom": 11.659, "positions_angstrom": {"B": [[4.676, 9.293, 11.446], [4.586, 6.562, 6.764], [3.515, 1.953, 11.597], [0.464, 11.215, 3.071], [6.888, 11.491, 0.026], [0.917, 7.886, 3.963], [4.059, 5.062, 2.424], [2.747, 4.219, 5.274], [0.826, 2.353, 8.151], [0.59, 4.823, 1.975], [11.4, 1.389, 9.075], [10.95, 4.549, 5.587]], "Mo": [[1.478, 10.188, 8.085], [1.075, 5.672, 4.51], [9.304, 1.077, 9.194], [8.873, 10.713, 10.883], [5.471, 1.295, 6.972], [10.587, 6.367, 10.669], [11.067, 1.372, 11.333], [4.49, 11.567, 11.328], [11.185, 6.83, 2.077], [8.712, 3.471, 10.46], [10.626, 9.826, 6.563], [8.881, 5.554, 8.844], [0.895, 7.906, 6.426], [11.309, 10.703, 9.665], [5.706, 7.265, 11.202], [11.55, 0.582, 6.992], [6.282, 9.904, 9.963], [6.872, 9.176, 0.897], [4.108, 11.296, 8.451], [6.45, 5.386, 6.984], [1.617, 9.313, 2.364], [1.247, 5.526, 11.407], [10.966, 1.731, 2.5], [4.195, 9.265, 1.896], [10.325, 3.126, 7.61], [4.031, 5.972, 9.083], [3.655, 8.573, 6.965], [2.442, 5.918, 6.776], [7.273, 4.26, 0.975], [8.365, 9.699, 5.149], [10.254, 0.042, 4.345], [6.687, 0.665, 9.348], [4.073, 2.273, 4.867], [6.647, 3.172, 5.407], [6.101, 9.563, 3.699], [8.513, 0.612, 6.809], [10.68, 8.285, 8.895], [10.415, 4.095, 0.789], [8.399, 6.377, 0.755], [8.103, 7.827, 10.199], [3.768, 1.653, 2.131], [8.612, 1.39, 0.448], [10.742, 9.312, 3.317], [9.539, 8.66, 0.67], [2.105, 4.014, 8.938], [1.064, 3.296, 6.102], [2.355, 10.112, 10.99], [8.537, 7.613, 7.045], [6.194, 7.578, 8.351], [7.419, 5.226, 3.902], [10.909, 10.968, 1.236], [3.95, 8.877, 9.388]], "Ta": [[6.078, 10.181, 6.805], [2.377, 3.693, 3.103], [7.345, 3.058, 8.108], [5.547, 6.785, 2.322], [8.829, 5.104, 6.091], [4.239, 3.889, 7.087], [10.38, 7.211, 4.973], [6.01, 2.199, 0.077], [1.345, 10.226, 5.12], [5.871, 0.176, 2.194], [8.492, 9.972, 8.291], [0.445, 8.438, 0.107], [2.331, 6.545, 2.304], [4.049, 11.144, 4.774], [1.905, 1.035, 9.858], [2.598, 1.261, 7.036], [8.28, 7.782, 3.103], [11.389, 5.745, 7.573], [1.604, 7.431, 9.147], [5.525, 3.393, 2.788], [4.324, 2.585, 9.529], [8.426, 10.903, 2.345], [4.502, 5.354, 4.633], [4.029, 4.437, 0.272], [9.719, 2.497, 5.22], [10.17, 4.685, 3.349], [1.441, 1.186, 4.312], [1.504, 3.001, 0.508], [6.324, 4.922, 10.017], [3.142, 7.512, 11.64], [3.374, 8.113, 4.464], [1.827, 0.274, 1.205], [8.282, 2.421, 2.797], [11.359, 3.63, 9.89], [7.024, 0.556, 4.677], [6.326, 7.499, 5.314]]}}, "run_times": ["tight r²SCAN relaxation in our DFT code, 6 runs (100 atoms): 38 to 122 s each on 16 vCPUs (AMD EPYC, Intel Xeon).", "r²SCAN relaxations in our DFT code at a strain of each sign, 28 runs (100 atoms): 78 to 357 s each on 16 vCPUs (AMD EPYC, Intel Xeon)."]}